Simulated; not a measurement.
{"step": "Ta(CH3)2(NH2)Cl2* → Ta(CH3)2Cl2* + NH2*", "face": "ε-TaN(10-11)", "about": "Part of a network of reactions for the thermal atomic layer deposition of TaN on itself. The slab was cut from the crystal at rev-vdW-DF2's lattice (a = 5.210, c = 2.913 Å), and is 9.2 Å thick, with its lowest 58% of atoms held and N outermost. In rev-vdW-DF2 it had the lowest surface energy of 12 endings with the film's own formula, of 4 low-index faces that aren't polar, each in its smallest cell. In rev-vdW-DF2's tests of this slab with Cl, CO and an adatom, a finer k-mesh than the energies' moved an energy of adsorption by up to 0.02 eV (0.7%), a wider cell (where the site was the same) by 0.006 eV (0.3%), and more held layers by 0.03 eV (1.1%), where the percentages are of those energies' mean size. Vibrations are taken on a rigid slab, so by the reduced mass the stretch of a bond to one of its N, other than H's, can be a quarter or more too low. The film is taken to be this form of the crystal, though it may grow in another, or be amorphous.", "method": "Plane-wave PAW DFT in our DFT code. rev-vdW-DF2 made the structures and vibrations, from starts that learned potentials proposed, and r²SCAN+rVV10, optB88-vdW and RPBE are single points on those structures. optB88-vdW is close kin to rev-vdW-DF2, so their agreement shows little, and RPBE has no dispersion, so it binds large fragments too weakly. A star marks what is adsorbed. Each fragment is alone in its cell on a clean face, where a film that grows is crowded and rough. Energies are electronic, with no zero-point energy unless they say so. The slab is Ta48N48, with its lowest 56 atoms held, in a cell of 1.12 nm² by 27.5 Å, with a dipole correction. Its k-mesh is 2×2 shifted for structures and 3×3 shifted for energies, which are extrapolated from a Gaussian smearing of 0.2 eV. Each energy had a search for lower electronic states. rev-vdW-DF2's also tested for a magnet, and the other methods have spin only where it found one. Wavenumbers are with the slab held still, so by the reduced mass the stretch of a bond to one of its atoms is too low, by up to about half where that atom is much the lighter. Reactants and products are each at their lowest found, and apart, from runs that aren't among those timed here. Atoms count as bonded within 1.22 times the sum of their covalent radii plus 0.1 Å, and hollows of different stacking aren't told apart.", "search": "The learned potential PET-MAD began 18 scans and 40 guesses with the bonds half made, and refined the lowest, which it also tried at 24 other places. Another learned potential climbed from 32 copies of the lowest tops. DFT tried 2 of the lowest paths, and a lower one may exist. Moves between sites and conformers are taken to be faster than the step. One calculator jumped between all these structures, which is the likely cause of any warning on its trajectory's energy.", "known_errors": ["Against 15 barriers of small molecules on Ru, Rh, Ir and NiAl, derived from measurements (three are those of functionals that match molecular beams, one of them RPBE), the mean absolute error was 0.41 eV (46% of the mean size) in rev-vdW-DF2, 0.50 (55%) in r²SCAN+rVV10, 0.35 (39%) in optB88-vdW and 0.16 (18%) in RPBE. On average rev-vdW-DF2 put the 7 from the gas 0.56 eV (77%) too low, the 5 splittings on the surface 0.29 eV (31%) too low and the 3 recombinations 0.28 eV (22%) too high. In rev-vdW-DF2, 29 differences between them of over 0.2 eV (0.87 on average) were 58% off, and 86% had the right sign. So rev-vdW-DF2 missed our pass mark (0.2 eV and 25%, with differences under 50% off and 85% right in sign). RPBE met it. Trends between faces are barely tested. No measured case had a halogen, a precursor or a large ligand, or was on Mo or a silicide.", "In all 26 whole reactions that were checked against tabulated enthalpies (of metal halides, carbonyls and RuO₄), all four methods put the way from the gaseous precursor to the film too far uphill, by a mean 1.6 to 1.9 eV a molecule (47% to 57% of the mean size). Their spread doesn't show this error, and how it's shared among the steps is unknown.", "A random 162 steps were searched again on PET-MAD alone, about three times as hard and from another seed. In rev-vdW-DF2 its top was over 0.1 eV lower (about 14% of a typical barrier) in 24, and that much higher in 11. Only 10 of the lower ones were converged saddles that lead to the products, and those were at most 0.5 eV lower.", "As a test of the program alone, VASP made r²SCAN+rVV10 single points on the same structures for 1099 steps of smaller fragments without spin. Its barriers differed from our DFT code's by a mean 0.004 eV (0.6% of their mean size), and by at most 0.03."], "outcome": "The top is a saddle that was converged on DFT's forces, with a negative curvature along its mode. DFT relaxations from its two sides gave the structures before and after it. Those could stop at 0.05 eV/Å, so either may be a shelf and no true minimum. The Ta–N distance is already 2.88 Å in the minimum before this saddle, as such a bond is stretched in the reactant too.", "top_above_the_reactants_eV": {"rev-vdW-DF2": 0.31, "r²SCAN+rVV10": 0.36, "optB88-vdW": 0.26, "RPBE": 0.15, "range": "0.21 eV, 78% of their mean size (0.10 eV without RPBE)"}, "reaction_energy_eV": {"rev-vdW-DF2": -0.69, "r²SCAN+rVV10": -0.74, "optB88-vdW": -0.73, "RPBE": -0.83, "range": "0.14 eV, 19% of their mean size (0.05 eV without RPBE)", "signs": "agree"}, "rates": {"about": "By transition-state theory, at kT/h over the highest in free energy of the top and the two sides, with no tunnelling, diffusion or count of equivalent paths. Where two fragments meet, a constant is per site, and is to be multiplied by both coverages. The adsorbate's atoms vibrate harmonically on a rigid slab, with imaginary modes and those under 50 cm⁻¹ raised to that, which understates the entropy of what is loosely bound.", "°C": [200, 300, 400], "forward": {"rev-vdW-DF2_zero_point_change_to_the_top_eV": -0.04, "rev-vdW-DF2_prefactor_over_the_top_at_300_°C_per_s": "1.1e+13", "log10_rate_constant_per_s": {"rev-vdW-DF2": [10.2, 10.7, 11.1], "r²SCAN+rVV10": [9.6, 10.3, 10.7], "optB88-vdW": [10.7, 11.1, 11.5], "RPBE": [11.9, 12.1, 12.3], "range": [2.3, 1.8, 1.6], "range_without_RPBE": [1.1, 0.8, 0.8]}}, "backward": {"rev-vdW-DF2_zero_point_change_to_the_top_eV": -0.03, "rev-vdW-DF2_prefactor_over_the_top_at_300_°C_per_s": "6.1e+12", "log10_rate_constant_per_s": {"rev-vdW-DF2": [2.5, 4.3, 5.6], "r²SCAN+rVV10": [1.5, 3.5, 4.9], "optB88-vdW": [2.5, 4.3, 5.6], "RPBE": [2.7, 4.5, 5.7], "range": [1.2, 1.0, 0.8], "range_without_RPBE": [1.0, 0.8, 0.7]}}}, "in_rev-vdW-DF2": {"apart": {"Ta(CH3)2(NH2)Cl2*": "Ta to 2 N and 3 Ta; C to 1 Ta (×2); H to 1 Ta; Cl to 1 Ta; N to 2 Ta", "Ta(CH3)2Cl2*": "Ta to 2 N and 3 Ta; C to 1 Ta; H to 1 Ta; Cl to 1 Ta; Cl to 2 Ta", "NH2*": "N to 2 Ta"}, "along_the_path": {"before": {"eV_against_the_top_on_the_structures_mesh": -0.29, "parting_Ta1–N12_Å": 2.88, "bonded": "Ta to 2 N and 3 Ta; C to 1 Ta (×2); H to 1 Ta; Cl to 1 Ta; N to 2 Ta"}, "top": {"eV_against_the_top_on_the_structures_mesh": 0.0, "parting_Ta1–N12_Å": 3.59, "bonded": "Ta to 2 N and 3 Ta; C to 1 Ta (×2); H to 1 Ta; Cl to 1 Ta; N to 1 Ta"}, "after": {"eV_against_the_top_on_the_structures_mesh": -0.68, "parting_Ta1–N12_Å": 4.35, "bonded": "Ta to 2 N and 4 Ta; C to 1 Ta (×2); H to 1 Ta; Cl to 1 Ta; N to 2 Ta"}}, "at_the_top": {"bonds_to_the_slab_Å": {"Ta1–N(s)": [2.01, 2.21], "Ta1–Ta(s)": [2.91, 2.95, 3.04], "C2–Ta(s)": [2.31], "C6–Ta(s)": [2.51], "H8–Ta(s)": [2.15], "Cl11–Ta(s)": [2.62], "N12–Ta(s)": [2.02]}, "own_bonds_Å": {"Ta1–C2": 2.36, "Ta1–C6": 2.31, "Ta1–Cl10": 2.4, "Ta1–Cl11": 2.61}, "bader_charge_e": -0.71, "bader_charges_e": {"Ta1": 1.94, "C2": -0.57, "C6": -0.46, "Cl10": -0.62, "Cl11": -0.63, "N12": -1.25}, "work_function_eV": {"clean": 4.28, "with_it": 4.7}, "d_band_centre_of_the_bonded_atoms_when_clean_eV": 0.92, "largest_move_of_a_slab_atom_Å": 0.18, "wavenumbers_cm-1": "107i 67 80 100 128 140 154 171 182 184 206 227 282 289 310 329 375 400 412 436 520 550 576 620 659 672 732 1192 1249 1326 1352 1373 1438 1478 2741 2854 2901 2950 3030 3041 3336 3423", "structure_Å": "Ta1 0.00 0.00 1.19; C2 2.26 0.22 1.83; H3 2.69 1.18 2.12; H4 1.70 -0.14 2.72; H5 3.06 -0.55 1.72; C6 0.50 -2.18 1.73; H7 -0.20 -2.31 2.56; H8 0.23 -3.11 1.16; H9 1.53 -2.33 2.09; Cl10 -1.17 0.01 3.28; Cl11 0.29 2.53 1.78; N12 -2.99 1.98 1.20; H13 -2.31 2.15 1.95; H14 -3.57 1.19 1.49; Ta(s) -1.73 0.50 -1.26; Ta(s) 0.28 -2.14 -0.77; N(s) 0.32 1.02 -0.75; Ta(s) 2.42 0.37 -0.47; N(s) -1.36 -1.05 0.14; Ta(s) 0.20 3.10 -0.77; Ta(s) -3.03 3.14 -0.45"}}, "doubts": ["Some of these results are doubtful; see the notes after them."], "notes_on_the_results": {"doubts": ["Ta(CH3)2(NH2)Cl2* is 0.25 eV higher in rev-vdW-DF2 in the lowest pose found with no bond past the usual limit."]}, "run_times": ["a search for a fragment's poses with the learned potential PET-MAD (110 atoms): 963 s on 16 vCPUs (Intel Xeon).", "a search for a step's saddles with the learned potential PET-MAD (110 atoms): 1,824 s on 16 vCPUs (Intel Xeon).", "rev-vdW-DF2 search for a saddle and its ends in our DFT code, with the learned potential PET-MAD choosing the steps, 5 runs (110 atoms): 454 to 2,407 s each on 16 vCPUs (AMD EPYC, Intel Xeon).", "rev-vdW-DF2 relaxation of a slab in our DFT code (96 atoms): 72 s on 16 vCPUs (AMD EPYC).", "rev-vdW-DF2 single point on a slab in our DFT code, with a search for lower electronic states, 3 runs (96 to 110 atoms): 88 to 778 s each on 16 vCPUs (AMD EPYC, Intel Xeon).", "r²SCAN+rVV10 single point on a slab in our DFT code, with a search for lower electronic states, 2 runs (96 to 110 atoms): 280 to 508 s each on 16 vCPUs (AMD EPYC).", "optB88-vdW single point on a slab in our DFT code, with a search for lower electronic states, 2 runs (96 to 110 atoms): 127 to 174 s each on 16 vCPUs (Intel Xeon).", "RPBE single point on a slab in our DFT code, with a search for lower electronic states, 2 runs (96 to 110 atoms): 101 to 103 s each on 16 vCPUs (Intel Xeon).", "searches for saddles and their ends with a learned potential, and not DFT (110 atoms): 35 s on one shared H100.", "rev-vdW-DF2 force constants of an adsorbate by finite differences in our DFT code, 3 runs (110 atoms): 779 to 2,819 s each on 16 vCPUs (AMD EPYC, Intel Xeon)."]}